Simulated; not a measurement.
{"formula": "Y4Sb2AsSe", "space_group": "P2/m", "property": "Mössbauer parameters", "of": {"nucleus": "121Sb"}, "method": {"name": "r²SCAN+rVV10", "program": "dft", "known_error": "In our tests its isomer shifts missed 16 measured ones by 0.5 mm/s on average, and its quadrupole couplings missed 83 measured ones of various elements, three of them Sb's, by 10% in the median."}, "notes": ["The parameters are for atoms at rest. Velocities are for the γ ray of 37.13 keV. The coupling is eQVzz, for the ground level's tabulated quadrupole moment Q of −543 mb (Stone, IAEA, INDC(NDS)-0833, 2021). A site's number counts its element's sites in the structure's order.", "The isomer shift is against InSb, from the density at the nucleus by a straight line that is fitted to the measured shifts of 16 sites. In our tests that line put InSb itself at +0.47 mm/s, and not at zero. How well it ranks similar crystals hasn't been tested.", "Spin–orbit coupling is left out, which can move the gradients at and beside Sb. In our tests it moved some heavy elements' by next to nothing, and Bi's in Bi₂Se₃ by over half."], "structure": {"cell": {"a": 7.319, "b": 4.223, "c": 7.333, "beta": 109.36}, "sites": [["Y", "2m", 0.2405, 0, 0.7358], ["Y", "2n", 0.2484, 0.5, 0.2608], ["Sb", "1a", 0, 0, 0], ["Sb", "1e", 0.5, 0.5, 0], ["As", "1f", 0, 0.5, 0.5], ["Se", "1g", 0.5, 0, 0.5]], "relaxed_in": "r²SCAN+rVV10", "starting_structure": "a calculated one from the Alexandria database"}, "values": {"sites": {"Sb1": {"isomer_shift_mm_per_s": 1.61, "quadrupole_coupling_mm_per_s": -0.76, "Vzz_1e21_V_per_m2": 1.72, "asymmetry": 0.33, "Vzz_axis": "at 45° to its shortest bond (to Y)"}, "Sb2": {"isomer_shift_mm_per_s": 1.58, "quadrupole_coupling_mm_per_s": -1.03, "Vzz_1e21_V_per_m2": 2.36, "asymmetry": 0.12, "Vzz_axis": "along c"}}, "mean_isomer_shift_mm_per_s": 1.6}, "ground_state": {"method": "r²SCAN+rVV10", "program": "dft", "energy_above_hull_meV_per_atom": 23, "magnetic_order": "none"}, "notes_on_the_results": {"notes": ["By Löwdin's projections, Sb1's valence shell holds 1.49 s and 3.98 p electrons, of which the p orbital along the axis of Vzz holds 1.33 electrons, and the two across it 1.33 each on average; Sb2's valence shell holds 1.51 s and 4.02 p electrons, of which the p orbital along the axis of Vzz holds 1.34 electrons, and the two across it 1.34 each on average. These counts move charge from anions to cations, so they compare only between sites with like neighbours, and to about 0.03 electron. In our tests an imbalance of under 0.2 electron followed the gradient poorly. In a few test crystals an s electron was worth about −19 mm/s of shift, and a p electron +1."]}, "run_times": {"this_property": ["r²SCAN+rVV10 single point with electric field gradients, 2 runs (8 atoms): 20 s (864 k-points) and 35 s (1,936 k-points) on 16 vCPUs (AMD EPYC).", "r²SCAN+rVV10 single point (8 atoms, 420 k-points): 14 s on 16 vCPUs (AMD EPYC).", "Together these used 18 vCPU-minutes."]}}